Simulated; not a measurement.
{"formula": "BaV3O8", "space_group": "P2_1/m", "property": "shifts of the vibrations at Γ with pressure", "method": {"name": "harmonic modes at Γ, from force constants by displacements in r²SCAN+U, in cells with 2% less and more volume, with the shape and atoms relaxed, in the same magnetic order", "program": "The DFT code, with our own scripts for the modes and their slopes", "known_error": "We haven't tested a magnet's slopes against measurement, but in 14 insulators without moments, half of 62 measured slopes, all under 10 cm⁻¹ per GPa, were met within 0.4."}, "notes": ["A Grüneisen parameter is −d ln ν/d ln V, and a slope is that times the frequency over the bulk modulus, both at zero pressure and 0 K.", "In our tests, two codes' Grüneisen parameters differed by up to 0.15 for lines above 170 cm⁻¹, and mostly by up to 0.4 for those from 90 to 150, and none under 90 was compared. For a line near 90 cm⁻¹ that pressure softens fast, they were −5.9 and −4.4.", "Polar modes are taken at their transverse frequencies.", "The cell's angles change too, so the axes' changes needn't add up to the volume's.", "The remaining notes are on the crystal's structure and ground state.", "r²SCAN+U can choose the wrong magnetic order, or give one to a crystal that really has none.", "A U can give moments to a compound with one d electron that really has none, as it does the metal SrVO₃, and VO₂, whose ions really pair."], "values": {"highest_mode_slope_cm-1_per_GPa": 2.3, "highest_mode_gruneisen_parameter": 0.15, "least_gruneisen_parameter_of_modes_from_50_cm-1": null, "modes": [{"frequency_cm-1": 55, "symmetry": "Ag", "allowed_in": "Raman", "gruneisen_parameter": 3.1, "slope_cm-1_per_GPa": 2.5, "kinetic_energy_and_motion": "Ba 76%, O 17%"}, {"frequency_cm-1": 58, "symmetry": "Bg", "allowed_in": "Raman", "gruneisen_parameter": 1.2, "slope_cm-1_per_GPa": 1.0, "kinetic_energy_and_motion": "Ba 72%, O 24%"}, {"frequency_cm-1": 63, "symmetry": "Bg", "allowed_in": "Raman", "gruneisen_parameter": -1.1, "slope_cm-1_per_GPa": -1.0, "kinetic_energy_and_motion": "O 79%, Ba 16%"}, {"frequency_cm-1": 70, "symmetry": "Au", "allowed_in": "infrared", "gruneisen_parameter": 4.2, "slope_cm-1_per_GPa": 4.3, "kinetic_energy_and_motion": "Ba 63%, O 23%"}, {"frequency_cm-1": 73, "symmetry": "Ag", "allowed_in": "Raman", "gruneisen_parameter": 1.0, "slope_cm-1_per_GPa": 1.1, "kinetic_energy_and_motion": "V 43%, O 43%"}, {"frequency_cm-1": 76, "symmetry": "Bu", "allowed_in": "infrared", "gruneisen_parameter": 3.5, "slope_cm-1_per_GPa": 3.9, "kinetic_energy_and_motion": "Ba 66%, O 17%, V 16%"}, {"frequency_cm-1": 87, "symmetry": "Ag", "allowed_in": "Raman", "gruneisen_parameter": 2.3, "slope_cm-1_per_GPa": 3.0, "kinetic_energy_and_motion": "Ba 91%"}, {"frequency_cm-1": 88, "symmetry": "Au", "allowed_in": "infrared", "gruneisen_parameter": -0.2, "slope_cm-1_per_GPa": -0.3, "kinetic_energy_and_motion": "O 80%, V 19%"}, {"frequency_cm-1": 95, "symmetry": "Bg", "allowed_in": "Raman", "gruneisen_parameter": 0.7, "slope_cm-1_per_GPa": 0.9, "kinetic_energy_and_motion": "O 49%, V 43%"}, {"frequency_cm-1": 109, "symmetry": "Bu", "allowed_in": "infrared", "gruneisen_parameter": 3.3, "slope_cm-1_per_GPa": 5.2, "kinetic_energy_and_motion": "Ba 58%, O 25%, V 17%"}, {"frequency_cm-1": 117, "symmetry": "Bg", "allowed_in": "Raman", "gruneisen_parameter": 1.3, "slope_cm-1_per_GPa": 2.2, "kinetic_energy_and_motion": "O 66%, V 31%"}, {"frequency_cm-1": 122, "symmetry": "Au", "allowed_in": "infrared", "gruneisen_parameter": -1.0, "slope_cm-1_per_GPa": -1.8, "kinetic_energy_and_motion": "O 91%"}, {"frequency_cm-1": 126, "symmetry": "Ag", "allowed_in": "Raman", "gruneisen_parameter": 1.8, "slope_cm-1_per_GPa": 3.4, "kinetic_energy_and_motion": "O 52%, V 35%"}, {"frequency_cm-1": 135, "symmetry": "Bu", "allowed_in": "infrared", "gruneisen_parameter": 1.3, "slope_cm-1_per_GPa": 2.7, "kinetic_energy_and_motion": "O 63%, V 31%"}, {"frequency_cm-1": 146, "symmetry": "Ag", "allowed_in": "Raman", "gruneisen_parameter": 1.0, "slope_cm-1_per_GPa": 2.1, "kinetic_energy_and_motion": "O 66%, V 31%"}, {"frequency_cm-1": 147, "symmetry": "Bu", "allowed_in": "infrared", "gruneisen_parameter": null, "slope_cm-1_per_GPa": null, "kinetic_energy_and_motion": "O 89%"}, {"frequency_cm-1": 166, "symmetry": "Bg", "allowed_in": "Raman", "gruneisen_parameter": 1.2, "slope_cm-1_per_GPa": 3.0, "kinetic_energy_and_motion": "O 99%"}, {"frequency_cm-1": 179, "symmetry": "Au", "allowed_in": "infrared", "gruneisen_parameter": 2.44, "slope_cm-1_per_GPa": 6.4, "kinetic_energy_and_motion": "O 98%"}, {"frequency_cm-1": 181, "symmetry": "Ag", "allowed_in": "Raman", "gruneisen_parameter": 1.3, "slope_cm-1_per_GPa": 3.5, "kinetic_energy_and_motion": "O 57%, V 42%"}, {"frequency_cm-1": 201, "symmetry": "Ag", "allowed_in": "Raman", "gruneisen_parameter": 1.06, "slope_cm-1_per_GPa": 3.1, "kinetic_energy_and_motion": "O 69%, V 30%"}, {"frequency_cm-1": 203, "symmetry": "Bg", "allowed_in": "Raman", "gruneisen_parameter": 1.69, "slope_cm-1_per_GPa": 5.0, "kinetic_energy_and_motion": "O 88%"}, {"frequency_cm-1": 214, "symmetry": "Au", "allowed_in": "infrared", "gruneisen_parameter": 0.62, "slope_cm-1_per_GPa": 1.9, "kinetic_energy_and_motion": "O 96%"}, {"frequency_cm-1": 222, "symmetry": "Bu", "allowed_in": "infrared", "gruneisen_parameter": 0.31, "slope_cm-1_per_GPa": 1.0, "kinetic_energy_and_motion": "O 67%, V 32%"}, {"frequency_cm-1": 231, "symmetry": "Ag", "allowed_in": "Raman", "gruneisen_parameter": 0.49, "slope_cm-1_per_GPa": 1.7, "kinetic_energy_and_motion": "O 53%, V 47%"}, {"frequency_cm-1": 246, "symmetry": "Au", "allowed_in": "infrared", "gruneisen_parameter": 0.82, "slope_cm-1_per_GPa": 3.0, "kinetic_energy_and_motion": "O 93%"}, {"frequency_cm-1": 259, "symmetry": "Bg", "allowed_in": "Raman", "gruneisen_parameter": 1.05, "slope_cm-1_per_GPa": 4.0, "kinetic_energy_and_motion": "O 92%"}, {"frequency_cm-1": 259, "symmetry": "Bu", "allowed_in": "infrared", "gruneisen_parameter": 0.62, "slope_cm-1_per_GPa": 2.4, "kinetic_energy_and_motion": "O 57%, V 43%"}, {"frequency_cm-1": 266, "symmetry": "Ag", "allowed_in": "Raman", "gruneisen_parameter": 0.48, "slope_cm-1_per_GPa": 1.9, "kinetic_energy_and_motion": "O 66%, V 33%"}, {"frequency_cm-1": 267, "symmetry": "Bu", "allowed_in": "infrared", "gruneisen_parameter": 0.47, "slope_cm-1_per_GPa": 1.9, "kinetic_energy_and_motion": "O 64%, V 36%"}, {"frequency_cm-1": 296, "symmetry": "Au", "allowed_in": "infrared", "gruneisen_parameter": -0.26, "slope_cm-1_per_GPa": -1.1, "kinetic_energy_and_motion": "O 73%, V 27%"}, {"frequency_cm-1": 299, "symmetry": "Bu", "allowed_in": "infrared", "gruneisen_parameter": 0.25, "slope_cm-1_per_GPa": 1.1, "kinetic_energy_and_motion": "O 52%, V 48%"}, {"frequency_cm-1": 308, "symmetry": "Bg", "allowed_in": "Raman", "gruneisen_parameter": 0.58, "slope_cm-1_per_GPa": 2.6, "kinetic_energy_and_motion": "O 79%, V 21%"}, {"frequency_cm-1": 308, "symmetry": "Ag", "allowed_in": "Raman", "gruneisen_parameter": 0.36, "slope_cm-1_per_GPa": 1.6, "kinetic_energy_and_motion": "O 51%, V 48%"}, {"frequency_cm-1": 316, "symmetry": "Au", "allowed_in": "infrared", "gruneisen_parameter": 0.75, "slope_cm-1_per_GPa": 3.5, "kinetic_energy_and_motion": "O 53%, V 47%"}, {"frequency_cm-1": 323, "symmetry": "Ag", "allowed_in": "Raman", "gruneisen_parameter": 0.02, "slope_cm-1_per_GPa": 0.1, "kinetic_energy_and_motion": "O 91%"}, {"frequency_cm-1": 324, "symmetry": "Bg", "allowed_in": "Raman", "gruneisen_parameter": 0.82, "slope_cm-1_per_GPa": 3.9, "kinetic_energy_and_motion": "O 58%, V 41%"}, {"frequency_cm-1": 324, "symmetry": "Au", "allowed_in": "infrared", "gruneisen_parameter": 0.69, "slope_cm-1_per_GPa": 3.3, "kinetic_energy_and_motion": "O 86%"}, {"frequency_cm-1": 326, "symmetry": "Bu", "allowed_in": "infrared", "gruneisen_parameter": -0.01, "slope_cm-1_per_GPa": -0.1, "kinetic_energy_and_motion": "O 94%"}, {"frequency_cm-1": 350, "symmetry": "Bg", "allowed_in": "Raman", "gruneisen_parameter": 0.23, "slope_cm-1_per_GPa": 1.2, "kinetic_energy_and_motion": "O 62%, V 38%"}, {"frequency_cm-1": 350, "symmetry": "Bu", "allowed_in": "infrared", "gruneisen_parameter": 0.66, "slope_cm-1_per_GPa": 3.4, "kinetic_energy_and_motion": "O 74%, V 26%"}, {"frequency_cm-1": 354, "symmetry": "Ag", "allowed_in": "Raman", "gruneisen_parameter": 0.32, "slope_cm-1_per_GPa": 1.7, "kinetic_energy_and_motion": "O 83%, V 17%"}, {"frequency_cm-1": 367, "symmetry": "Au", "allowed_in": "infrared", "gruneisen_parameter": 0.33, "slope_cm-1_per_GPa": 1.8, "kinetic_energy_and_motion": "O 65%, V 35%"}, {"frequency_cm-1": 370, "symmetry": "Ag", "allowed_in": "Raman", "gruneisen_parameter": 0.39, "slope_cm-1_per_GPa": 2.1, "kinetic_energy_and_motion": "O 87%"}, {"frequency_cm-1": 375, "symmetry": "Bu", "allowed_in": "infrared", "gruneisen_parameter": 0.36, "slope_cm-1_per_GPa": 2.0, "kinetic_energy_and_motion": "O 79%, V 21%"}, {"frequency_cm-1": 381, "symmetry": "Ag", "allowed_in": "Raman", "gruneisen_parameter": 0.4, "slope_cm-1_per_GPa": 2.3, "kinetic_energy_and_motion": "O 82%, V 18%"}, {"frequency_cm-1": 382, "symmetry": "Bu", "allowed_in": "infrared", "gruneisen_parameter": 0.41, "slope_cm-1_per_GPa": 2.3, "kinetic_energy_and_motion": "O 70%, V 30%"}, {"frequency_cm-1": 386, "symmetry": "Bg", "allowed_in": "Raman", "gruneisen_parameter": 0.7, "slope_cm-1_per_GPa": 4.0, "kinetic_energy_and_motion": "O 94%"}, {"frequency_cm-1": 403, "symmetry": "Au", "allowed_in": "infrared", "gruneisen_parameter": 0.63, "slope_cm-1_per_GPa": 3.7, "kinetic_energy_and_motion": "O 69%, V 31%"}, {"frequency_cm-1": 421, "symmetry": "Bg", "allowed_in": "Raman", "gruneisen_parameter": 0.55, "slope_cm-1_per_GPa": 3.4, "kinetic_energy_and_motion": "O 69%, V 31%"}, {"frequency_cm-1": 426, "symmetry": "Bu", "allowed_in": "infrared", "gruneisen_parameter": 0.92, "slope_cm-1_per_GPa": 5.7, "kinetic_energy_and_motion": "O 66%, V 34%"}, {"frequency_cm-1": 431, "symmetry": "Ag", "allowed_in": "Raman", "gruneisen_parameter": 0.99, "slope_cm-1_per_GPa": 6.3, "kinetic_energy_and_motion": "O 68%, V 32%"}, {"frequency_cm-1": 494, "symmetry": "Ag", "allowed_in": "Raman", "gruneisen_parameter": 0.19, "slope_cm-1_per_GPa": 1.4, "kinetic_energy_and_motion": "V 69%, O 31%"}, {"frequency_cm-1": 507, "symmetry": "Bu", "allowed_in": "infrared", "gruneisen_parameter": 0.25, "slope_cm-1_per_GPa": 1.9, "kinetic_energy_and_motion": "V 62%, O 38%"}, {"frequency_cm-1": 753, "symmetry": "Bu", "allowed_in": "infrared", "gruneisen_parameter": 0.53, "slope_cm-1_per_GPa": 5.8, "kinetic_energy_and_motion": "O 78%, V 22%; stretches V–O"}, {"frequency_cm-1": 753, "symmetry": "Au", "allowed_in": "infrared", "gruneisen_parameter": 0.21, "slope_cm-1_per_GPa": 2.3, "kinetic_energy_and_motion": "O 69%, V 31%; stretches V–O"}, {"frequency_cm-1": 757, "symmetry": "Ag", "allowed_in": "Raman", "gruneisen_parameter": 0.55, "slope_cm-1_per_GPa": 6.1, "kinetic_energy_and_motion": "O 77%, V 23%; stretches V–O"}, {"frequency_cm-1": 759, "symmetry": "Bg", "allowed_in": "Raman", "gruneisen_parameter": 0.25, "slope_cm-1_per_GPa": 2.8, "kinetic_energy_and_motion": "O 68%, V 31%; stretches V–O"}, {"frequency_cm-1": 810, "symmetry": "Au", "allowed_in": "infrared", "gruneisen_parameter": 0.47, "slope_cm-1_per_GPa": 5.6, "kinetic_energy_and_motion": "O 72%, V 28%; stretches V–O"}, {"frequency_cm-1": 814, "symmetry": "Bg", "allowed_in": "Raman", "gruneisen_parameter": 0.46, "slope_cm-1_per_GPa": 5.6, "kinetic_energy_and_motion": "O 71%, V 29%; stretches V–O"}, {"frequency_cm-1": 838, "symmetry": "Bu", "allowed_in": "infrared", "gruneisen_parameter": 0.09, "slope_cm-1_per_GPa": 1.1, "kinetic_energy_and_motion": "O 76%, V 24%; stretches V–O"}, {"frequency_cm-1": 845, "symmetry": "Ag", "allowed_in": "Raman", "gruneisen_parameter": 0.21, "slope_cm-1_per_GPa": 2.6, "kinetic_energy_and_motion": "O 78%, V 22%; stretches V–O"}, {"frequency_cm-1": 889, "symmetry": "Bu", "allowed_in": "infrared", "gruneisen_parameter": 0.35, "slope_cm-1_per_GPa": 4.6, "kinetic_energy_and_motion": "O 78%, V 22%; stretches V–O"}, {"frequency_cm-1": 890, "symmetry": "Ag", "allowed_in": "Raman", "gruneisen_parameter": 0.08, "slope_cm-1_per_GPa": 1.1, "kinetic_energy_and_motion": "O 81%, V 19%; stretches V–O"}, {"frequency_cm-1": 908, "symmetry": "Bu", "allowed_in": "infrared", "gruneisen_parameter": 0.24, "slope_cm-1_per_GPa": 3.2, "kinetic_energy_and_motion": "O 90%; stretches V–O"}, {"frequency_cm-1": 927, "symmetry": "Ag", "allowed_in": "Raman", "gruneisen_parameter": 0.36, "slope_cm-1_per_GPa": 5.0, "kinetic_energy_and_motion": "O 79%, V 21%; stretches V–O"}, {"frequency_cm-1": 970, "symmetry": "Ag", "allowed_in": "Raman", "gruneisen_parameter": 0.26, "slope_cm-1_per_GPa": 3.7, "kinetic_energy_and_motion": "O 82%, V 18%; stretches V–O"}, {"frequency_cm-1": 975, "symmetry": "Bu", "allowed_in": "infrared", "gruneisen_parameter": 0.28, "slope_cm-1_per_GPa": 4.0, "kinetic_energy_and_motion": "O 88%; stretches V–O"}, {"frequency_cm-1": 977, "symmetry": "Ag", "allowed_in": "Raman", "gruneisen_parameter": 0.22, "slope_cm-1_per_GPa": 3.1, "kinetic_energy_and_motion": "O 82%, V 18%; stretches V–O"}, {"frequency_cm-1": 1014, "symmetry": "Bu", "allowed_in": "infrared", "gruneisen_parameter": 0.15, "slope_cm-1_per_GPa": 2.3, "kinetic_energy_and_motion": "O 75%, V 25%; stretches V–O"}], "bulk_modulus_GPa": 68, "percent_change_of_axes_for_1_percent_of_volume": {"a": 0.32, "b": 0.12, "c": 0.58}}, "structure": {"cell": {"a": 7.436, "b": 5.542, "c": 8.218, "beta": 107.18}, "sites": [["Ba", "2e", 0.2142, 0.25, 0.4021], ["V", "2e", 0.0716, 0.25, 0.8645], ["V", "2e", 0.5844, 0.25, 0.8175], ["V", "2e", 0.7054, 0.25, 0.2807], ["O", "2e", 0.1687, 0.25, 0.0698], ["O", "2e", 0.5669, 0.25, 0.0114], ["O", "2e", 0.8191, 0.25, 0.813], ["O", "2e", 0.827, 0.25, 0.4833], ["O", "4f", 0.1335, 0.5021, 0.7742], ["O", "4f", 0.4766, 0.003, 0.6995]], "relaxed_in": "r²SCAN+U (U = 1 eV on V)", "starting_structure": "a calculated one from the Materials Project"}, "ground_state": {"method": "r²SCAN+U", "program": "dft", "energy_above_hull_meV_per_atom": 0, "magnetic_order": "antiferromagnetic"}, "notes_on_the_results": {"notes": ["The line at 147 cm⁻¹ moves too unevenly on the two sides to have a single slope. Squeezing and stretching give Grüneisen parameters of 2.57 and 1.40. Any other figure for such a line is the mean of the two sides', and counts as no value.", "A separate calculation of its harmonic spectrum, by frozen waves, found no imaginary mode at its own wavevectors."]}, "run_times": {"this_property": ["r²SCAN+U relaxation in a fixed cell, 9 runs (48 atoms, 60 k-points, spin-polarised): from 1.9 min (4 steps) to 4.4 min (8 steps) on 16 vCPUs (AMD EPYC), summing to 29 min.", "r²SCAN+U finite-difference Γ-point phonons with their ground state, 3 runs (48 atoms, 32 k-points, spin-polarised): 3.2 to 3.7 h each on 16 vCPUs (AMD EPYC), summing to 10 h.", "Together these used 175 vCPU-hours."]}}